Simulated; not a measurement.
{"formula": "KReO4", "space_group": "I4_1/a", "property": "band gap under pressure", "method": {"name": "r²SCAN, from cells of slightly less and more volume with the shape and atoms relaxed, at 0 K", "program": "dft", "known_error": "In our tests of r²SCAN on nine mostly stiff crystals without moments, the gap's dE/d ln V was on average 1.0 eV from the measured one and its dE/dP 7 meV per GPa, though a soft crystal's error per GPa can be many times that."}, "notes": ["The slopes leave out spin–orbit coupling, which can change them.", "The remaining notes are on the crystal's structure and ground state.", "The gap in r²SCAN is typically 20 to 30% too narrow, by our tests."], "structure": {"origin_choice": 2, "cell": {"a": 5.699, "c": 12.495}, "sites": [["K", "4a", 0, 0.25, 0.125], ["Re", "4b", 0, 0.25, 0.625], ["O", "16f", 0.1244, 0.0336, 0.7039]], "relaxed_in": "r²SCAN", "starting_structure": "a measured one from the Crystallography Open Database"}, "values": {"gap_slope_with_pressure_meV_per_GPa": -40.9, "gap_slope_with_log_volume_eV": 1.05, "least_direct_gap_slope_with_log_volume_eV": 1.05, "hydrostatic_bulk_modulus_GPa": 25.6}, "measured": ["Measured: bulk modulus 18 GPa."], "ground_state": {"method": "r²SCAN", "program": "dft", "energy_above_hull_meV_per_atom": 0, "band_gap_eV": 4.59, "band_gap_with_spin_orbit_eV": 4.55, "magnetic_order": "none"}, "notes_on_the_results": {"notes": ["With 2% less and more volume (steps of 0.02 in ln V), and the shape and atoms relaxed, the pressure changes by +0.54 and −0.48 GPa, which is a bulk modulus of 25.6 GPa. Each 1% of volume changes a by 0.34% and c by 0.33%.", "The r²SCAN gap changes by −21 meV when squeezed and by +21 meV when stretched, so dE/d ln V is 1.05 eV and dE/dP is −40.9 meV per GPa.", "The gap stays direct, so the least direct gap has nearly the same slope.", "The remaining notes are on the crystal's structure and ground state.", "An estimate puts this formula's other structure higher. It rests on a stored DFT result in the DFT code's r²SCAN+rVV10, shifted by a fit to the scale of the DFT code's r²SCAN. Only the shift depends on a structure that a learned potential relaxed."]}, "run_times": {"this_property": ["r²SCAN relaxation in a fixed cell, 5 runs (12 atoms, 200 k-points): from 6 s (1 step) to 19 s (3 steps) on 16 vCPUs (AMD EPYC), summing to 59 s.", "r²SCAN single point with band energies, 3 runs (12 atoms, 4×4×4 k-mesh, bands at 44 k-points): 11 s each on 4 vCPUs (AMD EPYC), summing to 33 s.", "Together these used 18 vCPU-minutes."]}}